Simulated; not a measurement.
{"series": "Ge on P's site in different crystals", "what_changes": "the host, in order of its band gap", "about": "These values are gathered from the members' own records, and the series may have further members that aren't given here. A pair of members is compared in the methods that have both. The methods disagree on it if two put it in opposite orders, each by more than any stated margin, and it's otherwise too close to tell if one is within that margin. Signs are counted likewise. A percentage is null where the mean size is within the margin. Agreement between methods doesn't show that they're right.", "quantities": [{"quantity": "the donor level, at which it stops being positive, in eV below the conduction-band bottom", "methods_and_checks": ["Each member is one guest atom in a supercell at one k-point, corrected for the cell's size, and usually by a larger cell in r²SCAN, which in narrow gaps has four. With VASP its structures were searched for in PBEsol and relaxed in r²SCAN, with rVV10 where that is named. The hybrids HSE06 and DD-RSH-CAM, in our DFT code, start mainly from those and from each other's, and r²SCAN's levels are set against HSE06's band edges, so the three aren't independent. Spin–orbit coupling is left out. Where an element has several sites, members may be on different ones. A value that isn't settled is left out, and the members' own records have further doubts. On 104 measured levels r²SCAN was 14% of the gap off on average, which passed our mark. It missed on 3d metals on a site and in Ge. On 105 measured levels HSE06 was 13% of the gap off on average, which passed our mark. It missed on 3d metals on a site, on interstitials and in Ge. On 98 measured levels DD-RSH-CAM was 16% of the gap off on average, which passed our mark. It missed on 3d metals on a site, on interstitials, in Ge, on single acceptors, on interstitial hydrogen and on 3d metals. The tests of the method as it's run here weren't blind: the calculation, and our rules for which values count, were refined after results on those cases had been seen, though nothing was fitted to them. In earlier blind tests against measurement, all three passed our mark on hydrogen and missed it on single donors, and r²SCAN passed it on 3d metals and missed it on single acceptors. A level in the gap is never negative, so the tally of signs says nothing here."], "members": [{"member": "In4AsP3 (P-43m)", "note": "None was found in each method. It has no larger supercell."}, {"member": "InP (F-43m)", "note": "None was found in HSE06. None is counted, though there may be one, in r²SCAN+rVV10.", "DD-RSH-CAM": 1.4}, {"member": "BP (F-43m)", "note": "None was found in r²SCAN. It isn't settled in HSE06 and DD-RSH-CAM."}, {"member": "GaP (F-43m)", "note": "None is counted, though there may be one, in r²SCAN.", "HSE06": 2.16, "DD-RSH-CAM": 2.11}, {"member": "Ga3AlP4 (P-43m)", "r²SCAN": 2.08, "HSE06": 2.12, "DD-RSH-CAM": 2.1}, {"member": "InAlP2 (P-4m2)", "r²SCAN": 2.0, "HSE06": 2.01, "DD-RSH-CAM": 2.01}, {"member": "AlP (F-43m)", "r²SCAN": 1.87, "HSE06": 1.95, "DD-RSH-CAM": 2.02}, {"member": "GaAl3P4 (P-43m)", "note": "It isn't settled in r²SCAN.", "HSE06": 2.07, "DD-RSH-CAM": 2.09}, {"member": "InAl3P4 (P-43m)", "r²SCAN": 2.12, "HSE06": 2.12, "DD-RSH-CAM": 2.16}], "agreement": {"margin": 0.05, "all methods": {"on_each_member's_sign": {"agree": 6, "disagree": 0}, "on_each_pair's_order": {"agree": 8, "disagree": 0, "too_close_to_tell": 7}}, "HSE06 against DD-RSH-CAM": {"on_each_member's_sign": {"agree": 6, "disagree": 0}, "on_each_pair's_order": {"agree": 8, "disagree": 0, "too_close_to_tell": 7}, "mean_difference": -0.01, "mean_absolute_difference_as_percent_of_the_mean_size": 1.6, "mean_absolute_difference_in_changes_between_members_as_percent_of_their_mean_size": 77.7}, "r²SCAN against DD-RSH-CAM": {"on_each_member's_sign": {"agree": 4, "disagree": 0}, "on_each_pair's_order": {"agree": 4, "disagree": 0, "too_close_to_tell": 2}, "mean_difference": -0.055, "mean_absolute_difference_as_percent_of_the_mean_size": 2.7, "mean_absolute_difference_in_changes_between_members_as_percent_of_their_mean_size": 83.0}}}, {"quantity": "the acceptor level, at which it turns negative, in eV above the valence-band top", "methods_and_checks": ["Each member is one guest atom in a supercell at one k-point, corrected for the cell's size, and usually by a larger cell in r²SCAN, which in narrow gaps has four. With VASP its structures were searched for in PBEsol and relaxed in r²SCAN, with rVV10 where that is named. The hybrids HSE06 and DD-RSH-CAM, in our DFT code, start mainly from those and from each other's, and r²SCAN's levels are set against HSE06's band edges, so the three aren't independent. Spin–orbit coupling is left out. Where an element has several sites, members may be on different ones. A value that isn't settled is left out, and the members' own records have further doubts. On 104 measured levels r²SCAN was 14% of the gap off on average, which passed our mark. It missed on 3d metals on a site and in Ge. On 105 measured levels HSE06 was 13% of the gap off on average, which passed our mark. It missed on 3d metals on a site, on interstitials and in Ge. On 98 measured levels DD-RSH-CAM was 16% of the gap off on average, which passed our mark. It missed on 3d metals on a site, on interstitials, in Ge, on single acceptors, on interstitial hydrogen and on 3d metals. The tests of the method as it's run here weren't blind: the calculation, and our rules for which values count, were refined after results on those cases had been seen, though nothing was fitted to them. In earlier blind tests against measurement, all three passed our mark on hydrogen and missed it on single donors, and r²SCAN passed it on 3d metals and missed it on single acceptors. A level in the gap is never negative, so the tally of signs says nothing here."], "members": [{"member": "In4AsP3 (P-43m)", "note": "It has no larger supercell.", "r²SCAN+rVV10": 0.21, "HSE06": 0.17, "DD-RSH-CAM": 0.23}, {"member": "InP (F-43m)", "r²SCAN+rVV10": 0.24, "HSE06": 0.38, "DD-RSH-CAM": 0.46}, {"member": "BP (F-43m)", "note": "It is probably shallower than is given in r²SCAN. It isn't settled in HSE06 and DD-RSH-CAM.", "r²SCAN": 0.25}, {"member": "GaP (F-43m)", "r²SCAN": 0.26, "HSE06": 0.4, "DD-RSH-CAM": 0.51}, {"member": "Ga3AlP4 (P-43m)", "r²SCAN": 0.54, "HSE06": 0.48, "DD-RSH-CAM": 0.57}, {"member": "InAlP2 (P-4m2)", "r²SCAN": 0.73, "HSE06": 0.65, "DD-RSH-CAM": 0.77}, {"member": "AlP (F-43m)", "r²SCAN": 0.97, "HSE06": 0.87, "DD-RSH-CAM": 1.01}, {"member": "GaAl3P4 (P-43m)", "note": "It rests on a trapped carrier's orbital in r²SCAN.", "r²SCAN": 0.82, "HSE06": 0.73, "DD-RSH-CAM": 0.84}, {"member": "InAl3P4 (P-43m)", "r²SCAN": 0.85, "HSE06": 0.77, "DD-RSH-CAM": 0.89}], "agreement": {"margin": 0.05, "all methods": {"on_each_member's_sign": {"agree": 8, "disagree": 0}, "on_each_pair's_order": {"agree": 25, "disagree": 0, "too_close_to_tell": 3}}, "DD-RSH-CAM against HSE06": {"on_each_member's_sign": {"agree": 8, "disagree": 0}, "on_each_pair's_order": {"agree": 26, "disagree": 0, "too_close_to_tell": 2}, "mean_difference": 0.104, "mean_absolute_difference_as_percent_of_the_mean_size": 18.7, "mean_absolute_difference_in_changes_between_members_as_percent_of_their_mean_size": 10.6}, "r²SCAN against HSE06": {"on_each_member's_sign": {"agree": 6, "disagree": 0}, "on_each_pair's_order": {"agree": 14, "disagree": 0, "too_close_to_tell": 1}, "mean_difference": 0.045, "mean_absolute_difference_as_percent_of_the_mean_size": 14.1, "mean_absolute_difference_in_changes_between_members_as_percent_of_their_mean_size": 39.1}, "r²SCAN+rVV10 against HSE06": {"on_each_member's_sign": {"agree": 2, "disagree": 0}, "on_each_pair's_order": {"agree": 0, "disagree": 0, "too_close_to_tell": 1}, "mean_difference": -0.05, "mean_absolute_difference_as_percent_of_the_mean_size": 32.7, "mean_absolute_difference_in_changes_between_members_as_percent_of_their_mean_size": 85.7}}}, {"quantity": "formation energy from the elements at 0 K, with the Fermi level in mid-gap, in eV", "methods_and_checks": ["The guest comes from its element at 0 K, and any atom that it replaces returns to its own, so no compound limits their chemical potentials. The Fermi level is in the middle of HSE06's gap, and each method has its own lowest charge there. The elements have r²SCAN's structures and magnetic orders in each method, but for weak moments and moves worth under 0.05 eV, and any change that r²SCAN found in a larger supercell is added in each. Unless it's noted otherwise, the r²SCAN and rev-vdW-DF2 values are VASP's, shifted by our DFT code's difference from it on single points in r²SCAN. The HSE06 value comes from the same code and supercells as its levels, with no dispersion forces. The rev-vdW-DF2 value comes from single points in VASP on r²SCAN's structures and spins, at each charge within 0.5 eV of the lowest in r²SCAN. HSE06's and rev-vdW-DF2's formation energies haven't been checked against measurements."], "members": [{"member": "In4AsP3 (P-43m)", "note": "It has no larger supercell.", "r²SCAN+rVV10": 1.48, "HSE06": 1.55, "rev-vdW-DF2": 1.3}, {"member": "InP (F-43m)", "r²SCAN+rVV10": 1.53, "HSE06": 1.6, "rev-vdW-DF2": 1.35}, {"member": "BP (F-43m)", "r²SCAN": 1.96, "rev-vdW-DF2": 1.87}, {"member": "GaP (F-43m)", "r²SCAN": 1.36, "HSE06": 1.46, "rev-vdW-DF2": 1.21}, {"member": "Ga3AlP4 (P-43m)", "r²SCAN": 1.62, "HSE06": 1.7, "rev-vdW-DF2": 1.45}, {"member": "InAlP2 (P-4m2)", "r²SCAN": 1.71, "HSE06": 1.71, "rev-vdW-DF2": 1.5}, {"member": "AlP (F-43m)", "r²SCAN": 2.59, "HSE06": 2.57, "rev-vdW-DF2": 2.4}, {"member": "GaAl3P4 (P-43m)", "r²SCAN": 2.23, "HSE06": 2.24, "rev-vdW-DF2": 2.04}, {"member": "InAl3P4 (P-43m)", "r²SCAN": 2.1, "HSE06": 2.09, "rev-vdW-DF2": 1.89}], "agreement": {"margin": 0.1, "all methods": {"on_each_member's_sign": {"agree": 9, "disagree": 0}, "on_each_pair's_order": {"agree": 29, "disagree": 0, "too_close_to_tell": 5}}, "HSE06 against rev-vdW-DF2": {"on_each_member's_sign": {"agree": 8, "disagree": 0}, "on_each_pair's_order": {"agree": 24, "disagree": 0, "too_close_to_tell": 4}, "mean_difference": 0.223, "mean_absolute_difference_as_percent_of_the_mean_size": 13.5, "mean_absolute_difference_in_changes_between_members_as_percent_of_their_mean_size": 7.3}, "r²SCAN against rev-vdW-DF2": {"on_each_member's_sign": {"agree": 7, "disagree": 0}, "on_each_pair's_order": {"agree": 19, "disagree": 0, "too_close_to_tell": 2}, "mean_difference": 0.173, "mean_absolute_difference_as_percent_of_the_mean_size": 9.8, "mean_absolute_difference_in_changes_between_members_as_percent_of_their_mean_size": 9.7}, "r²SCAN+rVV10 against rev-vdW-DF2": {"on_each_member's_sign": {"agree": 2, "disagree": 0}, "on_each_pair's_order": {"agree": 0, "disagree": 0, "too_close_to_tell": 1}, "mean_difference": 0.18, "mean_absolute_difference_as_percent_of_the_mean_size": 13.6, "mean_absolute_difference_in_changes_between_members_as_percent_of_their_mean_size": null}}}]}